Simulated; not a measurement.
{"material": "amorphous Mg₀.₇Si₀.₃O₀.₉₅N₀.₂₄ on InAlAs₂", "family": "amorphous insulators on silicon, germanium and other cubic channels", "design": {"channel": "InAlAs2", "host": "Mg", "guest": "Si", "share": 0.3, "nitrogen": 0.2}, "what": "one cell of amorphous Mg₀.₇Si₀.₃O₀.₉₅N₀.₂₄", "formula": "Mg42N14O57Si18", "method": "Quenched from the melt with the learned potential PET-MAD, which also gave the vibrations, and relaxed with its cell in r²SCAN (our DFT code). The gap with vibrations is from one snapshot, so its difference from the gap at rest is noisy. A gap is at Γ. It passes over one filled level for every 20 anions, and up to as many empty ones that are spread over fewer than ten atoms. The optical permittivity is from r²SCAN in VASP.", "check_against_measurements": {"summary": "This method failed its check, against internal photoemission from one group on 12 channels and photoemission from seven groups on silicon. Between channels, a change in the insulator's conduction edge over the channel's valence edge was 0.68 eV off (root mean square), where 0.5 was allowed and predicting no change gives 0.70. A change of insulator was 0.69 eV off for electrons, against 0.64, and 0.87 for holes, against 0.92. Without silica, both were about twice as far off as predicting no change. Against internal photoemission, the conduction edges of insulators other than silica lay 0.5 eV too low on silicon, on average, and 0.5 eV too high on germanium. Barriers for holes were 0.7 eV too high on average, and Al₂O₃'s and HfO₂'s on silicon 0.9 to 2.3 eV too high. Nine of the alloy channels weren't compared, SiGe among them. The channel's gap, which the barrier for electrons subtracts, is unchecked, as are the density, the permittivity and the bonds.", "properties": {}}, "caveats": ["By our own rule, a cell is partly crystallised if its cations' strongest Bragg peak is over half a perfect crystal's. Glassy ones have 0.15 to 0.4 of it, and some lie between.", "The hybrid's gaps of these glasses can miss those of real films by about 2 eV either way. Silica's is 9.9 eV against a measured 8.9 (Afanas'ev and Stesmans, 2000)."], "quench_ps": 13.8, "partly_crystallised": false, "density_g_cm3": 2.84, "optical_permittivity_zz": 2.964, "gap_ev": {"r2scan": 2.616, "hse06": 3.443, "dielectric_dependent_pbe0": 4.913, "dielectric_dependent_pbe0_with_vibrations": 4.673}, "cations": {"Mg": {"anions_around": 4.667, "median_bond_angstrom": 2.069}, "Si": {"anions_around": 4.0, "median_bond_angstrom": 1.659}}, "largest_force_left_ev_angstrom": 0.018, "structure_from_learned_potential": {"lattice_angstrom": [[11.572, 0.0, 0.0], [0.0, 11.572, 0.0], [0.0, 0.0, 11.572]], "sites_fractional": [["Si", 0.5093, 0.0868, 0.2289], ["O", 0.8859, 0.5054, 0.9444], ["Mg", 0.5998, 0.9114, 0.6497], ["Mg", 0.8592, 0.0798, 0.8868], ["O", 0.0072, 0.7424, 0.4608], ["O", 0.7498, 0.7195, 0.3841], ["Mg", 0.8542, 0.6889, 0.5088], ["O", 0.2128, 0.688, 0.6745], ["N", 0.158, 0.449, 0.1099], ["O", 0.9473, 0.9138, 0.8552], ["Si", 0.0435, 0.2944, 0.3339], ["Si", 0.0636, 0.0768, 0.1813], ["Mg", 0.5513, 0.6161, 0.1561], ["N", 0.6476, 0.5246, 0.5986], ["O", 0.9762, 0.2065, 0.6653], ["O", 0.3042, 0.0539, 0.4494], ["Mg", 0.7008, 0.7914, 0.2388], ["Mg", 0.3322, 0.6914, 0.3175], ["O", 0.4173, 0.2167, 0.9469], ["O", 0.8766, 0.9711, 0.4844], ["Si", 0.0887, 0.2014, 0.9593], ["Mg", 0.8274, 0.2817, 0.4037], ["Mg", 0.1464, 0.7805, 0.1558], ["N", 0.8698, 0.5173, 0.4695], ["Si", 0.757, 0.997, 0.4143], ["Mg", 0.8743, 0.6285, 0.0688], ["Mg", 0.2802, 0.9936, 0.098], ["N", 0.4073, 0.9327, 0.9932], ["O", 0.6191, 0.617, 0.8046], ["O", 0.0305, 0.712, 0.8219], ["Mg", 0.4964, 0.508, 0.7538], ["Mg", 0.5188, 0.0843, 0.9947], ["O", 0.2283, 0.44, 0.7093], ["N", 0.5027, 0.3237, 0.7457], ["Mg", 0.9104, 0.5837, 0.7951], ["O", 0.7461, 0.011, 0.7394], ["O", 0.5438, 0.0596, 0.816], ["O", 0.4029, 0.3378, 0.5157], ["O", 0.7401, 0.1354, 0.4005], ["Mg", 0.2665, 0.0304, 0.6164], ["O", 0.4035, 0.5238, 0.3767], ["O", 0.0071, 0.7657, 0.0481], ["O", 0.1894, 0.5338, 0.5172], ["N", 0.3797, 0.4501, 0.9022], ["O", 0.5839, 0.1653, 0.1413], ["Si", 0.3866, 0.7901, 0.961], ["Mg", 0.7505, 0.0381, 0.1468], ["Mg", 0.2783, 0.5571, 0.0395], ["O", 0.9573, 0.5548, 0.205], ["O", 0.5355, 0.1687, 0.587], ["Mg", 0.6068, 0.2334, 0.4425], ["Mg", 0.6371, 0.196, 0.7314], ["Mg", 0.3312, 0.179, 0.3427], ["O", 0.1594, 0.6394, 0.2609], ["Mg", 0.2694, 0.4245, 0.4206], ["Mg", 0.2456, 0.923, 0.3549], ["Mg", 0.8105, 0.8419, 0.7683], ["O", 0.5762, 0.7457, 0.6069], ["O", 0.0188, 0.123, 0.8702], ["Si", 0.659, 0.9843, 0.8543], ["O", 0.9238, 0.3131, 0.2531], ["Si", 0.9003, 0.2496, 0.1271], ["O", 0.9893, 0.2266, 0.4421], ["N", 0.157, 0.1251, 0.065], ["O", 0.9524, 0.4161, 0.732], ["Mg", 0.0994, 0.3182, 0.709], ["Mg", 0.3866, 0.7616, 0.6255], ["O", 0.5429, 0.4423, 0.1998], ["O", 0.6372, 0.9422, 0.4778], ["N", 0.673, 0.3877, 0.4089], ["Mg", 0.4709, 0.0294, 0.4919], ["Mg", 0.6588, 0.7117, 0.9513], ["O", 0.3738, 0.7731, 0.8195], ["Mg", 0.7712, 0.3781, 0.9322], ["Mg", 0.6205, 0.325, 0.1199], ["N", 0.7176, 0.6588, 0.1288], ["O", 0.4946, 0.7227, 0.0254], ["O", 0.372, 0.0938, 0.1966], ["O", 0.1028, 0.9676, 0.608], ["O", 0.429, 0.9348, 0.6328], ["Si", 0.257, 0.5611, 0.6324], ["Si", 0.9616, 0.787, 0.9192], ["O", 0.3119, 0.1956, 0.6689], ["Mg", 0.9581, 0.878, 0.3554], ["O", 0.3752, 0.5709, 0.1717], ["Mg", 0.8012, 0.569, 0.298], ["Mg", 0.4635, 0.8442, 0.165], ["N", 0.7128, 0.0281, 0.9772], ["Si", 0.4308, 0.2606, 0.6317], ["Si", 0.4156, 0.4614, 0.2489], ["Si", 0.6604, 0.6476, 0.6731], ["O", 0.796, 0.7002, 0.6723], ["Mg", 0.1979, 0.6983, 0.8431], ["O", 0.2481, 0.0137, 0.7942], ["O", 0.7879, 0.9358, 0.2874], ["Mg", 0.223, 0.2912, 0.1451], ["Mg", 0.1374, 0.7963, 0.5539], ["O", 0.3403, 0.3403, 0.2668], ["Mg", 0.2959, 0.1669, 0.8381], ["Si", 0.8771, 0.3011, 0.699], ["Mg", 0.9899, 0.0848, 0.543], ["O", 0.7799, 0.2991, 0.0833], ["O", 0.302, 0.8447, 0.2132], ["N", 0.1065, 0.4228, 0.3435], ["O", 0.1672, 0.5352, 0.894], ["Mg", 0.5982, 0.7651, 0.4368], ["Si", 0.7484, 0.4529, 0.517], ["O", 0.5716, 0.963, 0.2134], ["Mg", 0.4017, 0.9467, 0.8065], ["O", 0.3968, 0.574, 0.6294], ["O", 0.9912, 0.2901, 0.0219], ["O", 0.2889, 0.7915, 0.4656], ["O", 0.5023, 0.1376, 0.3589], ["N", 0.922, 0.1079, 0.1455], ["Mg", 0.0394, 0.5635, 0.4406], ["O", 0.5985, 0.3625, 0.954], ["O", 0.637, 0.8487, 0.8217], ["N", 0.0919, 0.9509, 0.25], ["Mg", 0.0408, 0.4516, 0.9837], ["O", 0.7926, 0.255, 0.8054], ["O", 0.2611, 0.7299, 0.0031], ["Mg", 0.5197, 0.4706, 0.4876], ["Si", 0.0959, 0.5159, 0.2219], ["Si", 0.4744, 0.3346, 0.8935], ["O", 0.8305, 0.734, 0.9076], ["O", 0.52, 0.7377, 0.2886], ["Mg", 0.0832, 0.9935, 0.7797], ["Si", 0.2449, 0.4249, 0.8542], ["N", 0.1729, 0.2951, 0.8752], ["O", 0.1275, 0.1981, 0.2675], ["O", 0.7877, 0.3225, 0.5915]]}, "structure_after_r2scan": {"lattice_angstrom": [[11.27, -0.031, 0.0], [-0.031, 11.489, 0.127], [0.0, 0.127, 11.897]], "sites_fractional": [["Si", 0.5003, 0.1017, 0.2311], ["O", 0.8926, 0.5044, 0.94], ["Mg", 0.6016, 0.9115, 0.6459], ["Mg", 0.8813, 0.0452, 0.9598], ["O", 0.0126, 0.7509, 0.4502], ["O", 0.7417, 0.7223, 0.3961], ["Mg", 0.8586, 0.6958, 0.5093], ["O", 0.2092, 0.6839, 0.6742], ["N", 0.1977, 0.4312, 0.1084], ["O", 0.9473, 0.9147, 0.8648], ["Si", 0.0467, 0.2848, 0.3271], ["Si", 0.063, 0.0737, 0.1754], ["Mg", 0.5582, 0.6166, 0.1574], ["N", 0.6591, 0.5246, 0.6085], ["O", 0.9817, 0.1894, 0.6663], ["O", 0.2914, 0.049, 0.4497], ["Mg", 0.7088, 0.783, 0.2471], ["Mg", 0.3388, 0.689, 0.3159], ["O", 0.4119, 0.2293, 0.9677], ["O", 0.8716, 0.9756, 0.477], ["Si", 0.0915, 0.2024, 0.9591], ["Mg", 0.8283, 0.284, 0.4066], ["Mg", 0.1443, 0.7658, 0.1544], ["N", 0.8782, 0.5252, 0.4685], ["Si", 0.7488, 0.0039, 0.4103], ["Mg", 0.8727, 0.6166, 0.0712], ["Mg", 0.2739, 0.9864, 0.104], ["N", 0.4018, 0.9299, 0.9989], ["O", 0.6107, 0.6281, 0.7939], ["O", 0.0261, 0.7139, 0.8231], ["Mg", 0.4982, 0.5069, 0.7498], ["Mg", 0.514, 0.083, 0.0026], ["O", 0.2301, 0.442, 0.7124], ["N", 0.487, 0.3158, 0.7545], ["Mg", 0.9795, 0.5469, 0.8059], ["O", 0.7257, 0.0213, 0.7328], ["O", 0.5284, 0.073, 0.829], ["O", 0.4061, 0.3509, 0.5245], ["O", 0.7294, 0.143, 0.3943], ["Mg", 0.2612, 0.0296, 0.6187], ["O", 0.4099, 0.5274, 0.3778], ["O", 0.0045, 0.7597, 0.0457], ["O", 0.1884, 0.5298, 0.5168], ["N", 0.3758, 0.4606, 0.8982], ["O", 0.5851, 0.1756, 0.146], ["Si", 0.3826, 0.7887, 0.9653], ["Mg", 0.7285, 0.0444, 0.1518], ["Mg", 0.3065, 0.5506, 0.0385], ["O", 0.9927, 0.5284, 0.1604], ["O", 0.5276, 0.1738, 0.5877], ["Mg", 0.5923, 0.2478, 0.4387], ["Mg", 0.6359, 0.1951, 0.7296], ["Mg", 0.3059, 0.174, 0.339], ["O", 0.1662, 0.6264, 0.2652], ["Mg", 0.2741, 0.4225, 0.4241], ["Mg", 0.2392, 0.9146, 0.3547], ["Mg", 0.8073, 0.8507, 0.7721], ["O", 0.5652, 0.7465, 0.5986], ["O", 0.0057, 0.1291, 0.8804], ["Si", 0.6506, 0.9949, 0.8536], ["O", 0.9217, 0.3008, 0.2505], ["Si", 0.9013, 0.2496, 0.1228], ["O", 0.9942, 0.2212, 0.4383], ["N", 0.1565, 0.1172, 0.061], ["O", 0.9764, 0.4011, 0.7222], ["Mg", 0.1232, 0.2951, 0.6998], ["Mg", 0.3854, 0.7622, 0.6179], ["O", 0.5524, 0.4392, 0.2056], ["O", 0.6277, 0.9491, 0.4751], ["N", 0.6754, 0.4022, 0.4156], ["Mg", 0.464, 0.0349, 0.4929], ["Mg", 0.6445, 0.7203, 0.9272], ["O", 0.366, 0.7733, 0.828], ["Mg", 0.7764, 0.3795, 0.9199], ["Mg", 0.6232, 0.3346, 0.1089], ["N", 0.7307, 0.6404, 0.1598], ["O", 0.4977, 0.719, 0.0235], ["O", 0.3618, 0.1107, 0.1893], ["O", 0.0975, 0.9619, 0.613], ["O", 0.4241, 0.9386, 0.6356], ["Si", 0.2557, 0.5585, 0.6295], ["Si", 0.955, 0.7813, 0.9209], ["O", 0.2927, 0.2042, 0.6595], ["Mg", 0.9535, 0.8838, 0.3511], ["O", 0.3862, 0.5727, 0.1782], ["Mg", 0.7632, 0.5582, 0.3199], ["Mg", 0.4645, 0.8466, 0.1626], ["N", 0.7031, 0.0231, 0.98], ["Si", 0.4229, 0.2654, 0.6339], ["Si", 0.4232, 0.46, 0.2566], ["Si", 0.6599, 0.6561, 0.6672], ["O", 0.7844, 0.7327, 0.6593], ["Mg", 0.1988, 0.6981, 0.8431], ["O", 0.245, 0.021, 0.7925], ["O", 0.7778, 0.9407, 0.288], ["Mg", 0.2692, 0.2671, 0.1217], ["Mg", 0.1349, 0.7973, 0.5553], ["O", 0.3496, 0.3377, 0.2795], ["Mg", 0.3126, 0.1682, 0.8354], ["Si", 0.8869, 0.2941, 0.6945], ["Mg", 0.9895, 0.0807, 0.5402], ["O", 0.783, 0.3031, 0.0727], ["O", 0.3002, 0.8409, 0.2155], ["N", 0.1131, 0.413, 0.3377], ["O", 0.1451, 0.5286, 0.8877], ["Mg", 0.5884, 0.7776, 0.4344], ["Si", 0.7594, 0.4558, 0.5238], ["O", 0.558, 0.9759, 0.2136], ["Mg", 0.3987, 0.9434, 0.8073], ["O", 0.3991, 0.5745, 0.6244], ["O", 0.0025, 0.2932, 0.0295], ["O", 0.2929, 0.7884, 0.4656], ["O", 0.4884, 0.1438, 0.359], ["N", 0.916, 0.103, 0.132], ["Mg", 0.0479, 0.5697, 0.4209], ["O", 0.5983, 0.376, 0.9483], ["O", 0.6205, 0.8595, 0.82], ["N", 0.0882, 0.9468, 0.2446], ["Mg", 0.0443, 0.4584, 0.0165], ["O", 0.7854, 0.2721, 0.7908], ["O", 0.259, 0.7189, 0.0073], ["Mg", 0.5214, 0.4862, 0.4986], ["Si", 0.1242, 0.4969, 0.2135], ["Si", 0.4694, 0.3422, 0.8975], ["O", 0.8161, 0.7439, 0.9151], ["O", 0.5245, 0.7439, 0.2842], ["Mg", 0.0714, 0.01, 0.7777], ["Si", 0.2368, 0.4251, 0.8543], ["N", 0.1809, 0.2874, 0.872], ["O", 0.1278, 0.1868, 0.2618], ["O", 0.8049, 0.3212, 0.5816]]}, "run_times": ["r²SCAN and HSE06 on the channel's crystal in our DFT code (8 atoms): 322 s on 16 vCPUs (Intel Xeon).", "melt, quench and vibrations of the glass with PET-MAD, 6 runs (131 atoms): 1,173 to 3,138 s each on 4 vCPUs (AMD EPYC, Intel Xeon).", "r²SCAN relaxation of the glass in our DFT code, 6 runs (131 atoms): 105 to 505 s each on 16 vCPUs (AMD EPYC, Intel Xeon).", "levels of the glass in our DFT code, once with HSE06 and twice with dielectric-dependent PBE0, 6 runs (131 atoms): 278 to 562 s each on 16 vCPUs (AMD EPYC, Intel Xeon).", "melt and quench of the insulator on the channel with PET-MAD, 10 runs (280 atoms): 535 to 1,618 s each on 16 vCPUs (AMD EPYC, Intel Xeon).", "r²SCAN relaxation of the stack in our DFT code, 10 runs (280 atoms): 223 to 1,150 s each on 16 vCPUs (AMD EPYC, Intel Xeon)."]}